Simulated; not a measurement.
{"defect": "interstitial Fe", "place": "2.3 Å into the Si₀.₇₅Ge₀.₂₅ from interface 2, strained Si₀.₇₅Ge₀.₂₅(001) under SiO₂", "stack": "SiO₂ on strained Si₀.₇₅Ge₀.₂₅(001)", "series": ["an interstitial at one place by the interface (at atom O205) in a stack of SiO₂ on strained Si₀.₇₅Ge₀.₂₅(001), by its element"], "model": "The clean cell has 208 atoms and is 10.9 × 10.9 Å in the plane. It repeats 18 Å of Si₀.₇₅Ge₀.₂₅ and 12 Å of amorphous SiO₂, with no vacuum. In the plane the Si₀.₇₅Ge₀.₂₅ has r²SCAN's lattice constant of Si (a = 5.444 Å). The alloy is ordered, but its atoms that bond to the film's anions are all Si, and so are those that bear H. Its band edges are those of a 16-atom cell of another order, which in r²SCAN lay within 0.06 eV (about 10% of the gap) of the mean of six random 64-atom ones. The film is one small, fully bonded network of about 2.2 g/cm³, which stands in for the glass. The channel's atoms with one, two and three bonds to O number 2, 5 and 2 at interface 1, and 2, 5 and 0 at interface 2. The cell has the bonds of a model of SiO₂ on Si(001). That is one of 48 networks that were annealed by switching bonds under a model of springs, with six H atoms on chosen sorts of site. The learned potential PET-MAD relaxed the lowest, and r²SCAN chose among eight for a low energy, a clean gap, a small field in the channel and a usual density. The cell was aged until 47 anneals and pushes with PET-MAD proposed nothing that r²SCAN put 0.01 eV lower. r²SCAN then relaxed its atoms and its period. A real interface has many local structures, and this is only one. The disorder of so small a cell leaves a built-in field of about 0.5 V/nm in the film, in HSE06, which shifts its levels with depth. The alloy's order has two planes of pure Si and two of half Ge in turn, which a trend with depth will follow. The three planes beside interface 2 have no Ge.", "method": "Plane-wave PAW DFT in our DFT code, with waves that fade out about a cutoff of 510 eV and end at 561, the one k-point (¼, ¼, ¼) and 0.01 eV of Gaussian smearing. The meta-GGA r²SCAN and the screened hybrid HSE06 each relaxed all the atoms, at a fixed lattice. The learned potential PET-MAD, which knows no charge, relaxed 70 starts near this site and proposed 29 forms. Rough neutral single points, and then the relaxed states' orbitals, suggested which charges could be stable with the Fermi level between about -1.6 and 2.5 eV on HSE06's scale below. No charge past ±4 was tried, nor past ±2 in a cell that differs from the clean one only by an O atom or an added H. r²SCAN relaxed the likeliest forms, and some that were built by rule, with the charge +4, +3, +2, +1, 0, −1, −2, −3 or −4. In each charge that it held, it also relaxed any new form among the lowest two that another learned potential found from those forms and 32 or more distortions. That search had two rounds, whose starts and forms are counted together, repeats included. The second had more and other distortions, and handed up to twice as many forms to r²SCAN. HSE06 relaxed the lowest of them and further starts, with the charge +2, +1, 0, −1 or −2. Each charge's lowest state was then solved again, in every functional, with a free spin and a search for lower electronic states. A charge counts only if it stays at the defect. Its periodic images are removed by this study's own solution of Komsa and Pasquarello's model, with a Gaussian charge and a fitted dipole between layers of calculated permittivity, lined up at the far atoms. As a check, HSE06 relaxed each state again in a cell of twice the area, without that search. A layer's band edges are calculated apart, in the same functional on a k-mesh, and lined up by the potential at its inner atoms. They are the bulk material's, and lack a thin layer's confinement, though a monolayer's are those of the lone sheet. A crystal's have r²SCAN's shift from spin–orbit coupling, which nothing else has, and a glass's lie in the tails of its bands. No energy has vibrations or temperature.", "known_errors": "Against 10 measured levels of dangling bonds at Si and SiC under SiO₂, HSE06 was 0.58 eV off on average (28% of the gap). That failed our check, as it did no better between like cases than predicting no change. On Si its +1/0 levels were on average 0.31 eV too low (28%), and its 0/−1 levels 0.13 eV too high (12%). On SiC those of a C adatom over a second-layer C, which may not be the measured centre, were 2.01 eV too high (62%). Against 46 measured levels of main-group defects in bulk crystals, placed in the middle of such stacks' channels, HSE06 gave a value for 43, and was 0.13 eV off on average (7% of the gap). That missed our marks, but beat predicting no change between like cases. Against 24 measured levels of transition metals placed likewise, HSE06 was 0.18 eV off on average (13% of the gap). That passed our check. Against 9 measured levels in insulators, which are less surely assigned, HSE06 gave a value for 7, and was 0.54 eV off on average (8% of the insulator's calculated gap), mostly too low. That missed our marks, but beat predicting no change between like cases. Against 36 measured valence offsets at insulators, HSE06 was 0.73 eV off on average (36% of their size), mostly too low. That missed our marks, but beat predicting no change between like cases. HSE06's isotropic hyperfine couplings were a median of 22% from 9 measured ones. That missed our marks, but beat predicting no change between like cases. A 4×4 k-mesh moved r²SCAN's formation energies of seven defects by up to 0.03 eV (about 1%) in a stack on Si that is 12 Å wide, and a Si vacancy's by 0.18 eV (about 5%) in one of 11 Å. The search for forms had one round unless the method says two, and it can miss a lower one, above all in a glass. After one round, a harder search put some charge over 0.1 eV lower in r²SCAN in 18 of 70 random defects, by 0.55 eV on average (19% of those formation energies) and up to 1.3. After two, a third round did so in 8 of 50 others, by 0.47 eV on average (23% of those formation energies) and up to 1.0. A state with fewer than two unpaired electrons had our DFT code's light search for lower electronic states, and its standard one lowered none of 180 such states. In 139 defects, VASP's r²SCAN levels on the same structures differed by 0.02 eV on average (0.8% of the first layer's HSE06 gap).", "notes": ["At a level outside the gap of Si₀.₇₅Ge₀.₂₅, one of the two charges would in time give its carrier to those bands. It stays at the defect here, since this thin cell's gap is wider or its own atoms hold it."], "conventions": "Edges, levels and orbitals count from each functional's own valence edge of Si₀.₇₅Ge₀.₂₅, where that layer comes nearest to the defect. A formation energy has the Fermi level there, and exchanges atoms with bcc Fe. A solid element has its r²SCAN structure, a dense k-mesh, and no spin unless it's Cr, Mn, Fe, Co or Ni. A hybrid's energy for a metal is a doubtful zero, as the program often warned there of an unstable state, and its search lowered Co and Ni by 0.1 to 0.3 eV an atom. Atoms keep their numbers in the clean stack. The near atoms' places count from the defect's centre, with z across the layers. Each is at its periodic image nearest that, so a bond may cross the cell's edge. An IAO charge is an atom's charge in our DFT code's intrinsic atomic orbitals. A distortion includes any shift of whole layers against each other, which so small a cell can exaggerate.", "band_edges_eV": {"HSE06": {"Si₀.₇₅Ge₀.₂₅": {"valence": 0.0, "conduction": 0.91}, "amorphous SiO₂": {"valence": -4.39, "conduction": 3.08}}, "HISS": {"Si₀.₇₅Ge₀.₂₅": {"valence": 0.0, "conduction": 1.17}, "amorphous SiO₂": {"valence": -4.91, "conduction": 3.63}}, "TASK": {"Si₀.₇₅Ge₀.₂₅": {"valence": 0.0, "conduction": 0.84}, "amorphous SiO₂": {"valence": -4.14, "conduction": 4.36}}, "r²SCAN": {"Si₀.₇₅Ge₀.₂₅": {"valence": 0.0, "conduction": 0.57}, "amorphous SiO₂": {"valence": -3.77, "conduction": 2.59}}, "G₀W₀ from HSE06, in the bulk crystal, on HSE06's scale, with no like correction to the defect's levels": {"known_error": "G₀W₀'s edges aren't shown to be better than the hybrids'. It has no vertex terms or vibrations, its gap of Si is 1.41 eV, or 26% over the 1.12 measured at room temperature, and a start from r²SCAN made seven crystals' gaps 6 to 15% narrower.", "Si₀.₇₅Ge₀.₂₅": {"valence": -0.55, "conduction": 0.63}}}, "lowest held charges as the Fermi level rises through the gap of Si₀.₇₅Ge₀.₂₅": {"HSE06": ["+1", "0"], "HISS": ["+1"], "TASK": ["+1", "0"], "r²SCAN": ["+1", "0"]}, "charge_transition_levels": [{"charges": "+1/0", "eV": {"HSE06": 0.79, "HISS": 1.22, "TASK": 0.24, "r²SCAN": 0.18}, "against Si₀.₇₅Ge₀.₂₅": {"in the gap": ["HSE06", "TASK", "r²SCAN"], "over the conduction edge": ["HISS"]}, "in_HSE06": {"both_charges_can_be_the_lowest": true, "mass_weighted_distortion_angstrom_root_u": 6.3, "note": "The two charges differ in their bonds, so the distortion and any relaxation energy include that rebonding, which may have a barrier.", "from the edges of Si₀.₇₅Ge₀.₂₅, eV": {"over_valence": 0.79, "under_conduction": 0.12}, "from the edges of amorphous SiO₂, eV": {"over_valence": 5.18, "under_conduction": 2.29}, "at the fixed atoms of charge 0": {"vertical_level_eV": 0.4, "relaxation_energy_eV": 0.39}, "eV in a cell of twice the area": 0.8}}, {"charges": "0/−1", "eV": {"HSE06": 1.3, "HISS": 1.77, "TASK": 0.89, "r²SCAN": 0.78}, "against Si₀.₇₅Ge₀.₂₅": {"over the conduction edge": ["HSE06", "HISS", "TASK", "r²SCAN"]}, "in_HSE06": {"both_charges_can_be_the_lowest": true, "mass_weighted_distortion_angstrom_root_u": 3.0, "from the edges of Si₀.₇₅Ge₀.₂₅, eV": {"over_valence": 1.3, "under_conduction": -0.39}, "from the edges of amorphous SiO₂, eV": {"over_valence": 5.7, "under_conduction": 1.78}, "at the fixed atoms of charge −1": {"vertical_level_eV": 1.13, "relaxation_energy_eV": 0.17}, "eV in a cell of twice the area": 1.31}}], "U = E(q+1) + E(q−1) − 2E(q), in eV, by q": {"0": {"HSE06": 0.51, "HISS": 0.55, "TASK": 0.65, "r²SCAN": 0.6}}, "charge_states": [{"charge": "+1", "formation_energy_eV": {"HSE06": 1.05, "HISS": 0.68, "r²SCAN": 1.6}, "in_HSE06": {"net_spin_moment_mu_B": 3, "atoms": [{"atom": "Fe209", "bonds_angstrom": {"O154": 2.286, "Si19": 2.382, "Si22": 2.432, "Si14": 2.485, "Si11": 2.506, "Si8": 2.65, "Ge25": 2.836}, "iao_charge": 0.75}], "new_bonds_angstrom": {"Si8–Fe209": 2.65, "Si11–Fe209": 2.51, "Si14–Fe209": 2.48, "Si19–Fe209": 2.38, "Si22–Fe209": 2.43, "Ge25–Fe209": 2.84, "O154–Fe209": 2.29}, "largest_move_of_a_host_atom_angstrom": {"within 5 Å": 0.15, "beyond": 0.04}, "hirshfeld_spins": {"Fe209": 2.7}, "hyperfine_couplings_MHz": [{"atom": "Fe209", "isotope": "Fe-57", "isotropic": -21.3, "principal_values": [-22.1, -21.2, -20.7]}, {"atom": "O154", "isotope": "O-17", "isotropic": -9.8, "principal_values": [-13.5, -8.1, -7.9]}, {"atom": "Si1", "isotope": "Si-29", "isotropic": -3.3, "principal_values": [-4.5, -3.3, -2.1]}, {"atom": "Si19", "isotope": "Si-29", "isotropic": 2.3, "principal_values": [0.2, 2.7, 4.2]}], "included_correction_for_periodic_images_eV": 0.05, "near_atoms_angstrom": {"Fe209": [-0.2, -0.2, -0.18], "Si19": [1.47, -1.29, 1.13], "Si22": [-1.32, 1.37, 1.31], "O154": [0.32, 0.25, -2.35], "Si1": [1.27, 1.39, -1.59], "Ge25": [0.09, -0.01, 2.64], "Si14": [-2.68, 0.0, -0.18], "Si9": [0.02, 2.69, -0.08], "Si11": [0.03, -2.7, -0.31], "Si10": [2.79, 0.11, -0.31], "Si8": [-1.82, -1.78, -1.56], "O185": [-1.55, -1.27, -3.12], "Si129": [-0.45, -0.23, -3.72], "H111": [1.74, 2.3, -2.63], "O184": [-2.59, 2.76, -2.0], "Si5": [-3.68, 1.63, -1.51], "Si6": [-1.49, 3.84, -1.42]}}, "change of HSE06's formation energy in a cell of twice the area, eV": -0.03, "higher_forms_without_the_electronic_search": {"r²SCAN": [{"eV_higher": 0.64, "net_spin_moment_mu_B": 1, "new_bonds_angstrom": {"Si8–Fe209": 2.31, "Si11–Fe209": 2.39, "Si14–Fe209": 2.42, "Si19–Fe209": 2.54, "Si22–Fe209": 2.59, "O154–Fe209": 2.09}}, {"eV_higher": 0.69, "net_spin_moment_mu_B": 1, "new_bonds_angstrom": {"Si8–Fe209": 2.31, "Si11–Fe209": 2.42, "Si14–Fe209": 2.38, "Si19–Fe209": 2.54, "Si22–Fe209": 2.58, "O154–Fe209": 2.08}}, {"eV_higher": 0.87, "net_spin_moment_mu_B": 3, "new_bonds_angstrom": {"Si8–Fe209": 2.52, "Si10–Fe209": 2.54, "Si11–Fe209": 2.19, "Si19–Fe209": 2.35, "O154–Fe209": 1.99}}, {"eV_higher": 0.93, "net_spin_moment_mu_B": 3, "new_bonds_angstrom": {"Si10–Fe209": 2.39, "Si11–Fe209": 2.29, "Si19–Fe209": 2.58, "O154–Fe209": 2.05, "O205–Fe209": 2.09}}, {"eV_higher": 1.54, "net_spin_moment_mu_B": 1, "new_bonds_angstrom": {"Si3–Fe209": 2.29, "Si8–Fe209": 2.32, "Si11–Fe209": 2.06, "Si19–Fe209": 2.73, "O154–Fe209": 2.02}, "broken_bonds_angstrom": {"Si8–Si11": 2.81}}, {"eV_higher": 1.67, "net_spin_moment_mu_B": 1, "new_bonds_angstrom": {"Si3–Fe209": 2.3, "Si10–Fe209": 2.37, "Si11–Fe209": 2.23, "Si19–Fe209": 2.51, "O154–Fe209": 2.16, "O205–Fe209": 2.01}}, {"eV_higher": 2.06, "net_spin_moment_mu_B": 1, "new_bonds_angstrom": {"Si1–Fe209": 2.22, "Si4–Fe209": 2.18, "Si9–Si10": 2.47, "Si10–Fe209": 2.43, "Si11–Fe209": 2.49, "Si19–Fe209": 2.23, "O205–Fe209": 2.0}, "broken_bonds_angstrom": {"Si1–Si9": 3.58, "Si4–Si10": 3.68}}, {"eV_higher": 2.23, "net_spin_moment_mu_B": 1, "new_bonds_angstrom": {"Si1–Fe209": 2.29, "Si10–Fe209": 2.32, "O154–Fe209": 2.0, "O161–Fe209": 2.04}}]}}, {"charge": "0", "formation_energy_eV": {"HSE06": 1.84, "HISS": 1.9, "r²SCAN": 1.78}, "in_HSE06": {"net_spin_moment_mu_B": 2, "atoms": [{"atom": "Fe209", "bonds_angstrom": {"Si1": 2.3, "Si19": 2.356, "Si22": 2.405, "Si9": 2.587, "Si11": 2.624, "Si14": 2.626, "Ge25": 2.686, "Si8": 2.741, "Si10": 2.792}, "iao_charge": 0.41}], "new_bonds_angstrom": {"Si1–Fe209": 2.3, "Si8–Fe209": 2.74, "Si9–Fe209": 2.59, "Si10–Fe209": 2.79, "Si11–Fe209": 2.62, "Si14–Fe209": 2.63, "Si19–Fe209": 2.36, "Si22–Fe209": 2.4, "Ge25–Fe209": 2.69}, "largest_move_of_a_host_atom_angstrom": {"within 5 Å": 0.8, "beyond": 0.29}, "hirshfeld_spins": {"Fe209": 2.17}, "hyperfine_couplings_MHz": [{"atom": "Si1", "isotope": "Si-29", "isotropic": 48.9, "principal_values": [43.4, 49.3, 53.9]}, {"atom": "Fe209", "isotope": "Fe-57", "isotropic": -26.7, "principal_values": [-30.1, -26.9, -23.1]}, {"atom": "Si10", "isotope": "Si-29", "isotropic": -12.8, "principal_values": [-14.6, -13.7, -10.2]}, {"atom": "Si19", "isotope": "Si-29", "isotropic": 5.9, "principal_values": [3.5, 5.3, 9.0]}], "localised_orbitals": [{"eV": -0.37, "spin": "down", "filling": 1.0, "share_on_the_near_atoms": 0.78, "largest_shares": {"Fe209": 0.52}}, {"eV": -0.19, "spin": "down", "filling": 1.0, "share_on_the_near_atoms": 0.57, "largest_shares": {"Fe209": 0.28, "Si10": 0.06, "Ge25": 0.05}}, {"eV": 0.04, "spin": "down", "filling": 1.0, "share_on_the_near_atoms": 0.71, "largest_shares": {"Fe209": 0.37, "Si9": 0.09}}], "included_correction_for_periodic_images_eV": 0.0, "near_atoms_angstrom": {"Fe209": [0.0, 0.0, 0.0], "Si1": [1.21, 1.17, -1.57], "Si19": [1.51, -1.32, 1.24], "Si22": [-1.36, 1.39, 1.41], "Si9": [-0.07, 2.59, -0.03], "Si11": [0.13, -2.61, -0.22], "Si14": [-2.62, 0.08, -0.11], "Ge25": [0.09, -0.01, 2.68], "Si8": [-1.67, -1.63, -1.44], "Si10": [2.78, 0.01, -0.24], "O154": [0.85, 0.49, -3.02], "O185": [-1.31, -1.09, -2.96], "H111": [1.9, 2.42, -1.92], "Si129": [-0.34, -0.17, -3.88], "Si5": [-3.68, 1.64, -1.48], "Si6": [-1.48, 3.8, -1.41], "O184": [-2.62, 2.79, -2.02]}}, "change of HSE06's formation energy in a cell of twice the area, eV": -0.01, "higher_forms_without_the_electronic_search": {"r²SCAN": [{"eV_higher": 0.07, "net_spin_moment_mu_B": 2, "new_bonds_angstrom": {"Si1–Fe209": 2.29, "Si8–Fe209": 2.49, "Si9–Fe209": 2.49, "Si11–Fe209": 2.68, "Si14–Fe209": 2.55, "Si19–Fe209": 2.42, "Si22–Fe209": 2.44, "Ge25–Fe209": 2.64}}, {"eV_higher": 0.61, "net_spin_moment_mu_B": 0, "new_bonds_angstrom": {"Si1–Fe209": 2.18, "Si8–Fe209": 2.57, "Si9–Fe209": 2.49, "Si10–Fe209": 2.66, "Si11–Fe209": 2.63, "Si14–Fe209": 2.62, "Si19–Fe209": 2.37, "Si22–Fe209": 2.47, "Ge25–Fe209": 2.71}}, {"eV_higher": 1.24, "net_spin_moment_mu_B": 2, "new_bonds_angstrom": {"Si3–Fe209": 2.38, "Si10–Fe209": 2.37, "Si11–Fe209": 2.18, "Si19–Fe209": 2.47, "O154–Fe209": 2.06, "O205–Fe209": 2.18}}, {"eV_higher": 1.61, "net_spin_moment_mu_B": 0, "new_bonds_angstrom": {"Si1–Fe209": 2.23, "Si4–Fe209": 2.27, "Si10–H111": 1.49, "Si10–Fe209": 2.24, "Si11–Fe209": 2.4, "Si19–Fe209": 2.11, "O205–Fe209": 2.03}, "broken_bonds_angstrom": {"Si1–H111": 3.27, "Si10–Si19": 3.21}}, {"eV_higher": 1.86, "net_spin_moment_mu_B": 0, "new_bonds_angstrom": {"Si3–Fe209": 2.2, "Si4–Fe209": 2.23, "Si10–Fe209": 2.26, "Si11–Fe209": 2.19, "Si19–Fe209": 2.31, "O205–Fe209": 2.02}}, {"eV_higher": 1.95, "net_spin_moment_mu_B": 0, "new_bonds_angstrom": {"Si3–Fe209": 2.26, "Si8–Fe209": 2.25, "Si10–Fe209": 2.79, "Si11–Fe209": 2.04, "Si19–Fe209": 2.49, "O154–Fe209": 2.05}, "broken_bonds_angstrom": {"Si3–Si11": 2.67, "Si8–Si11": 2.83}}, {"eV_higher": 2.06, "net_spin_moment_mu_B": 0, "new_bonds_angstrom": {"Si1–Fe209": 2.25, "Si4–Fe209": 2.23, "Si10–Fe209": 2.06, "Si11–Fe209": 2.43, "Si19–Fe209": 2.33, "O154–Fe209": 2.17, "O205–Fe209": 2.26}}, {"eV_higher": 2.52, "net_spin_moment_mu_B": 0, "new_bonds_angstrom": {"Si10–Fe209": 2.32, "Si11–Fe209": 2.22, "Si19–Fe209": 2.29, "O154–Fe209": 2.05, "O205–Fe209": 1.99}}, {"eV_higher": 2.86, "net_spin_moment_mu_B": 0, "new_bonds_angstrom": {"Si1–Fe209": 2.14, "Si4–Fe209": 2.37, "Si10–Fe209": 2.22, "O154–Fe209": 1.99, "O161–Fe209": 2.08}, "broken_bonds_angstrom": {"Si1–Si10": 2.86}}]}}, {"charge": "−1", "formation_energy_eV": {"HSE06": 3.14, "HISS": 3.67, "r²SCAN": 2.56}, "in_HSE06": {"net_spin_moment_mu_B": 1, "atoms": [{"atom": "Fe209", "bonds_angstrom": {"Si1": 2.273, "Si19": 2.399, "Si22": 2.414, "Si8": 2.441, "Si9": 2.57, "Si14": 2.588, "Si11": 2.599, "Ge25": 2.644}, "iao_charge": 0.26}], "new_bonds_angstrom": {"Si1–Fe209": 2.27, "Si8–Fe209": 2.44, "Si9–Fe209": 2.57, "Si11–Fe209": 2.6, "Si14–Fe209": 2.59, "Si19–Fe209": 2.4, "Si22–Fe209": 2.41, "Ge25–Fe209": 2.64}, "largest_move_of_a_host_atom_angstrom": {"within 5 Å": 0.94, "beyond": 0.47}, "hirshfeld_spins": {"Fe209": 1.88}, "hyperfine_couplings_MHz": [{"atom": "Si1", "isotope": "Si-29", "isotropic": 232.2, "principal_values": [219.6, 226.1, 250.9]}, {"atom": "Si9", "isotope": "Si-29", "isotropic": 76.9, "principal_values": [68.3, 70.0, 92.4]}, {"atom": "Fe209", "isotope": "Fe-57", "isotropic": -64.1, "principal_values": [-82.2, -57.4, -52.7]}, {"atom": "Si8", "isotope": "Si-29", "isotropic": 30.7, "principal_values": [15.4, 33.7, 43.2]}], "localised_orbitals": [{"eV": 0.15, "spin": "down", "filling": 1.0, "share_on_the_near_atoms": 0.74, "largest_shares": {"Fe209": 0.34, "Si10": 0.07, "Si9": 0.07, "Si1": 0.07}}, {"eV": 0.2, "spin": "down", "filling": 1.0, "share_on_the_near_atoms": 0.8, "largest_shares": {"Fe209": 0.49}}, {"eV": 0.58, "spin": "down", "filling": 1.0, "share_on_the_near_atoms": 0.74, "largest_shares": {"Fe209": 0.41, "Si11": 0.07}}, {"eV": 0.85, "spin": "down", "filling": 1.0, "share_on_the_near_atoms": 0.71, "largest_shares": {"Fe209": 0.3, "Si9": 0.08, "Si14": 0.06, "Si22": 0.05}}], "included_correction_for_periodic_images_eV": 0.04, "near_atoms_angstrom": {"Fe209": [-0.08, -0.04, 0.0], "Si1": [1.12, 0.98, -1.64], "Si19": [1.53, -1.32, 1.23], "Si22": [-1.4, 1.41, 1.41], "Si8": [-1.5, -1.45, -1.39], "Si9": [-0.05, 2.53, -0.04], "Si11": [0.17, -2.62, -0.17], "Ge25": [0.07, -0.01, 2.64], "Si14": [-2.66, 0.13, -0.07], "Si10": [2.77, 0.01, -0.25], "O154": [0.95, 0.33, -3.16], "O185": [-1.32, -1.12, -3.0], "H111": [1.73, 2.28, -1.98], "Si129": [-0.34, -0.23, -3.94], "Si6": [-1.45, 3.79, -1.38], "Si5": [-3.68, 1.66, -1.48], "O184": [-2.62, 2.8, -2.02]}}, "change of HSE06's formation energy in a cell of twice the area, eV": 0.0}], "charges_tried_and_not_held": {"HSE06": {"+2": "a hole lay in the stack's own filled states, wholly or in part", "−2": "an electron lay in the stack's own empty states, wholly or in part"}, "r²SCAN": {"+4": "a hole lay in the stack's own filled states, wholly or in part", "+3": "a hole lay in the stack's own filled states, wholly or in part", "−2": "an electron lay in the stack's own empty states, wholly or in part", "−3": "an electron lay in the stack's own empty states, wholly or in part", "−4": "an electron lay in the stack's own empty states, wholly or in part"}}, "agreement_of_the_functionals": {"values_of_U_of_one_sign": "1 of 1", "formation_energies_of_one_sign": "3 of 3"}, "run_times": ["r²SCAN relaxation in our DFT code (208 atoms): 37 s on 16 vCPUs (AMD EPYC).", "search of the defect's forms with the learned potential PET-MAD, 2 runs (209 atoms): 291 to 399 s each on 16 vCPUs (AMD EPYC).", "r²SCAN single point with a search for lower states in our DFT code (208 atoms): 97 s on 16 vCPUs (AMD EPYC).", "r²SCAN rough single points on the proposed forms in our DFT code, 8 runs (209 atoms): 27 to 139 s each on 16 vCPUs (AMD EPYC 9755, Intel Xeon 6975P-C).", "r²SCAN relaxation in our DFT code, 80 runs (208 to 209 atoms): 12 to 83 s each on one H100.", "relaxations with a learned potential, and not DFT, 9 runs (209 atoms): 8 to 17 s each on one shared H100.", "r²SCAN single point with a search for lower states in our DFT code, 14 runs (209 atoms): 14 to 34 s each on one H100.", "HSE06 relaxation in our DFT code (208 atoms): 221 s on 16 vCPUs (AMD EPYC).", "HSE06 single point with a search for lower states in our DFT code, 6 runs (208 to 209 atoms): 34 to 72 s each on one H100.", "HSE06 relaxation in our DFT code, 10 runs (209 to 417 atoms): 23 to 116 s each on one H100.", "HISS single point with a search for lower states in our DFT code, 3 runs (209 atoms): 93 to 134 s each on one H100.", "HISS single point with a search for lower states in our DFT code (208 atoms): 58 s on one H200.", "TASK single point with a search for lower states in our DFT code, 3 runs (209 atoms): 13 to 20 s each on one H100.", "TASK single point with a search for lower states in our DFT code (208 atoms): 91 s on 16 vCPUs (AMD EPYC).", "HSE06 relaxation in our DFT code (416 atoms): 40 s on one H200."]}